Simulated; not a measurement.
{"formula": "MgZrN2", "space_group": "I4_1/amd", "property": "point defect", "of": {"defect": "Li on Mg's site"}, "method": {"name": "r²SCAN supercell at one k-point, searched from several starting structures in PBEsol, corrected for its size, and set against HSE06's band edges", "program": "VASP 6.6.1, with our DFT code for the band edges and the permittivity, and pydefect 0.10.1 for the correction", "known_error": "Twenty-four acceptors' levels were 0.26 eV from measured ones on average, and mostly too deep; formation energies were 0.5 eV off for Schottky and Frenkel pairs, nearly all in halides, and a like calculation of neutral oxygen vacancies was 0.8 eV off."}, "notes": ["Charges from +1 to −1 were calculated, in a supercell of 80 atoms whose images lie 10.0 Å apart. There, at one mean-value k-point, away from Γ, VASP relaxed nine defect structures with PBEsol, and then, with r²SCAN, the best at each charge that the defect held. A relaxation stops, often at its first step in the second functional, once it is predicted to gain under 4 meV more in the first or 8 meV in the second, and that gain is counted. One that runs out of steps may have up to 50 meV left. The size correction (after Kumagai and Oba) uses a static permittivity of 42 to 56 by axis.", "N₂ is taken as no richer than at 1000 K and 1 bar, and all else is at 0 K.", "Only the nearest neighbours are listed, so longer bonds may be left out."], "caution": "Some of these results are doubtful; see the notes after them.", "structure": {"origin_choice": 2, "cell": {"a": 4.457, "c": 9.209}, "sites": [["Mg", "4a", 0, 0.75, 0.125], ["Zr", "4b", 0, 0.25, 0.375], ["N", "8e", 0, 0.25, 0.1347]], "relaxed_in": "r²SCAN", "starting_structure": "a calculated one from the Materials Project"}, "values": {"host_band_gap_eV": 1.6, "stable_charges": [0, -1], "transition_levels": [{"charges": "0/-1", "above_valence_band_eV": 0.0, "below_conduction_band_eV": 1.59, "kind": "shallow acceptor"}], "formation_energy_with_fermi_level_at_valence_band_top_eV": {"0": 1.98, "-1": 1.98}, "formation_energy_with_fermi_level_in_mid_gap_eV": 1.18, "growth_for_these_energies": {"favours_the_defect": "most", "chemical_potentials_from_elements_at_0_K_eV": {"Li": -0.63, "Mg": -1.13}, "in_equilibrium_with": ["N₂ gas at 1000 K and 1 bar", "solid LiZr₂N₃ (structure by analogy)", "solid Li₂ZrN₂ from the Materials Project"]}}, "ground_state": {"method": "r²SCAN", "program": "our DFT code", "energy_above_hull_meV_per_atom": 0, "magnetic_order": "none"}, "notes_on_the_results": {"notes": ["Aligned by the mean electrostatic potential, HSE06's valence-band top lies 0.53 eV below r²SCAN's, and its conduction-band bottom 0.07 eV above r²SCAN's, whose gap is 1.00 eV with the supercell's settings. Unless it is said below, a deep level stays put while those edges move, so its depth changes by that edge's shift.", "The level (0/−1) is shallow: no deeper state of its hole was found by a search that began in PBEsol, and a hydrogen-like model with a calculated band mass of 0.62 free-electron masses binds it by under 0.01 eV.", "At a charge of −1, it has 6 N at 2.26 to 2.46 Å, where Mg had 6 N at 2.23 to 2.39 Å.", "With the Fermi level at the valence-band top, the formation energy is 3.71 eV at a charge of +1. By these runs that charge is never stable, and in a larger cell the defect may not keep it.", "The remaining notes are on the crystal's structure and ground state.", "At its size, the gap in r²SCAN is typically 20 to 40% too narrow, by our tests, and can be under half the real one."]}, "run_times": {"this_property": ["Our DFT code, r²SCAN single point (8 atoms, 5×5×5 k-mesh): 2 s on 4 vCPUs (AMD EPYC 9R45).", "Our DFT code, HSE06 single point (8 atoms, 147 k-points): 9.7 min on 16 vCPUs (Intel Xeon).", "Our DFT code, r²SCAN single point with band energies (8 atoms, 245 k-points, bands at 4 k-points): 4 s on 4 vCPUs (Intel Xeon 6975P-C).", "Our DFT code, r²SCAN DFPT Γ-point phonons, permittivity and Born charges with their ground state (8 atoms, 245 k-points, 980-point k-mesh for the density and further k-points of its own for the field's response): 32 s on 16 vCPUs (Intel Xeon).", "pydefect, finite-size charge corrections, 10 runs: 2 to 4 s each on 4 vCPUs (AMD EPYC), summing to 26 s.", "Its runs, timed or not, include those on the perfect crystal, and any on an element, but not those behind its hull of competing phases."]}}